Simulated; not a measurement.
{"formula": "Y2Au3In5", "space_group": "Cmc2_1", "property": "Mössbauer parameters", "of": {"nucleus": "197Au"}, "method": {"name": "r²SCAN", "program": "dft", "known_error": "Those of linear gold(I) were 11 to 38% too small, and those of square-planar gold(III) up to 1.9 mm/s off, most of all where the measured one is near zero."}, "notes": ["Spin–orbit coupling is left out, which can move the gradients at and beside Au and In. In our tests it moved some heavy elements' by next to nothing, and Bi's in Bi₂Se₃ by over half.", "Where the asymmetry is near 1, the signs and Vzz's axis say little.", "The line was fitted to shifts from −1.47 to +2.45 mm/s, so one outside that range may be further off."], "values": {"sites": {"Au1": {"isomer_shift_mm_per_s": null, "quadrupole_splitting_mm_per_s": 0.9, "Vzz_1e21_V_per_m2": 7.73, "asymmetry": 0.8, "Vzz_axis": "at 48° to its shortest bond (to In)"}, "Au2": {"isomer_shift_mm_per_s": null, "quadrupole_splitting_mm_per_s": 0.59, "Vzz_1e21_V_per_m2": 4.89, "asymmetry": 0.94, "Vzz_axis": "at 54° to its shortest bond (to In)"}, "Au3": {"isomer_shift_mm_per_s": null, "quadrupole_splitting_mm_per_s": -0.59, "Vzz_1e21_V_per_m2": -5.5, "asymmetry": 0.19, "Vzz_axis": "along a"}}}, "structure": {"cell": {"a": 4.506, "b": 26.823, "c": 7.493}, "sites": [["Y", "4a", 0, 0.0218, 0], ["Y", "4a", 0, 0.3251, 0.0486], ["Au", "4a", 0, 0.1087, 0.7533], ["Au", "4a", 0, 0.2749, 0.5499], ["Au", "4a", 0, 0.4551, 0.7765], ["In", "4a", 0, 0.0991, 0.3716], ["In", "4a", 0, 0.2059, 0.2588], ["In", "4a", 0, 0.2077, 0.841], ["In", "4a", 0, 0.3802, 0.5066], ["In", "4a", 0, 0.4474, 0.1603]], "relaxed_in": "r²SCAN", "starting_structure": "a calculated one from the Open Quantum Materials Database"}, "ground_state": {"method": "r²SCAN", "program": "dft", "energy_above_hull_meV_per_atom": 13, "magnetic_order": "none"}, "notes_on_the_results": {"notes": ["The parameters are for atoms at rest. Velocities are for the γ ray of 77.3 keV. The splitting has the sign of eQVzz, for the ground level's tabulated quadrupole moment Q of +547 mb (Stone, IAEA, INDC(NDS)-0833, 2021). A site's number counts its element's sites in the structure's order.", "At Au1 the isomer shift comes out as +3.94 mm/s.", "At Au2 the isomer shift comes out as +3.01 mm/s.", "At Au3 the isomer shift comes out as +3.58 mm/s.", "By Löwdin's projections in the DFT code, Au1's d orbitals hold 9.57 electrons, and dxy + dx²−y² − (dxz + dyz)/2 − dz² is −0.01, with z along the axis of Vzz; Au2's d orbitals hold 9.58 electrons, and dxy + dx²−y² − (dxz + dyz)/2 − dz² is −0.01, with z along the axis of Vzz; Au3's d orbitals hold 9.57 electrons, and dxy + dx²−y² − (dxz + dyz)/2 − dz² is +0.01, with z along the axis of Vzz. These counts move charge from anions to cations, so they compare only between sites with like neighbours, and to about 0.03 electron. A positive imbalance makes Vzz more positive, but uneven p orbitals, which aren't counted, often outweigh it.", "The isomer shift is against a source in Pt, from the density at the nucleus by a straight line that is fitted to the measured shifts of 12 sites. It misses those by nearly a fifth of their range, so the shift isn't given as a value."]}, "run_times": {"this_property": ["r²SCAN single point with electric field gradients (20 atoms, 450 k-points): 2.0 min on 16 vCPUs (Intel Xeon).", "r²SCAN single point with electric field gradients on a coarser k-mesh as a check (20 atoms, 288 k-points): 4.6 min on 4 vCPUs (Intel Xeon).", "r²SCAN single point (20 atoms, 288 k-points): 48 s on 16 vCPUs (AMD EPYC).", "Together these used 63 vCPU-minutes."]}}